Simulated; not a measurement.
{"material": "amorphous In₆₄W₂₀Ga₉Sn₇ oxide", "family": "amorphous oxide semiconductors", "design": {"base": "In", "second": "W", "second_percent": 20, "third": "Sn", "third_percent": 7, "fourth": "Ga", "fourth_percent": 9}, "nominal_atomic_percent": {"Ga": 3.17, "In": 22.57, "O": 64.73, "Sn": 2.47, "W": 7.05}, "method": "One cell of this glass, which learned potentials quenched from the melt and DFT then relaxed. One cell's values scatter about the glass's. Springs kept the hot anions from pairing. So fast a quench leaves more disorder than a real glass has, and the composition may really crystallise or unmix. VASP then calculated the cells in r²SCAN+rVV10 at one k-point, without spin. A cell counts as relaxed if no force is over 0.15 eV/Å. A learned potential proposes how the ions follow a strain or a field, and directions in which it slides are pinned. That can leave one cell's modulus a fifth too high. The moduli are Voigt's averages, an upper bound. Neighbours are counted within 1.32 times the cation's usual distance to its three nearest anions, and their means are over the cations. The mean bond length averages each kind of bond's median. The formation energy is from the elements' crystals and molecules, whose runs had their own cutoff and k-meshes, with no correction. The electrons' responses are plain r²SCAN's. ε∞ is from our DFT code, by perturbation theory on a 3×3×3 mesh, with the cells as VASP had relaxed them. The ions' part of κ is VASP's, with Born charges from a finite field at one k-point. The spectrum is VASP's, of independent electrons on a 3×3×3 mesh, with the empty bands raised by HSE06's shift. Tauc's line is fitted where α is 30,000 to 200,000 per cm, and no gap is given where it ends well below the cells' lowest transitions. The index is at 633 nm, from our DFT code's ε∞, with that spectrum's dispersion.", "check_against_measurements": {"summary": "Against measurements on dense films and bulk glasses of oxides and oxynitrides, this method's mean error, and its root-mean-square error in a change, were: density 1% low and 5% (45 cases); Young's modulus 18% low and 21% (29 cases); index 1% high and 3% (34 cases); dielectric constant κ 3% low and 37% (76 cases); Tauc gap 13% low and 23% (31 cases, and 1 with no value). Over amorphous materials of all sorts, they were 1% high and 2% for 50 bond lengths, and 1% high and 13% for 53 coordination numbers. No formation energy or thermal conductivity was compared. Those cases had ε∞ from VASP's finite field at one k-point, so the index and κ with our DFT code's ε∞ haven't been compared with measurements.", "properties": {"density": {"bar": "met", "least_change_taken_as_resolved": "12%"}, "Young's modulus": {"bar": "missed, with an error in a change of 21% (23% among films), against a bar of 11% and 64% for predicting no change", "least_change_taken_as_resolved": "26%"}, "refractive index": {"bar": "missed, with an error in a change of 4.1% among films, against a bar of 3.5% and 19% for predicting no change", "least_change_taken_as_resolved": "7%"}, "dielectric constant κ": {"bar": "missed, with an error in a change of 37% (45% among films), against a bar of 15% and 90% for predicting no change", "least_change_taken_as_resolved": "57%"}, "mean bond length": {"bar": "missed, with an error in a change of 2.7% among films, against a bar of 2% and 22% for predicting no change", "least_change_taken_as_resolved": "4%"}, "mean coordination number": {"bar": "missed, with an error in a change of 13% (15% among films), against a bar of 10% and 69% for predicting no change", "least_change_taken_as_resolved": "17%"}}}, "atoms_in_the_cell": {"Ga": 3, "In": 23, "O": 66, "Sn": 3, "W": 7}, "density_g_per_cm3": 6.778, "youngs_modulus_gpa": 91.049, "mean_coordination": 5.556, "mean_bond_length_angstrom": 2.067, "formation_energy_ev_per_atom": -1.927, "static_dielectric_constant": 15.672, "refractive_index": 2.111, "tauc_gap_ev": 3.276, "bulk_modulus_gpa": 97.695, "shear_modulus_gpa": 33.856, "electronic_dielectric_constant": 4.245, "hse06_gap_between_levels_at_gamma_ev": 2.906, "failures": [], "structure_from_the_learned_potential": {"cubic_cell_side_angstrom": 11.102, "positions_angstrom": {"Ga": [[7.631, 4.347, 7.649], [0.373, 5.892, 4.173], [2.15, 2.01, 0.724]], "In": [[4.906, 10.858, 2.204], [3.986, 10.886, 10.171], [9.458, 1.577, 10.111], [5.724, 0.068, 5.634], [8.577, 9.986, 7.8], [5.629, 3.222, 4.826], [4.432, 5.329, 9.125], [7.437, 10.02, 0.138], [6.85, 5.754, 2.481], [8.334, 4.441, 10.758], [8.456, 1.778, 6.328], [3.285, 2.302, 7.38], [7.742, 9.148, 3.229], [7.118, 7.206, 9.395], [7.529, 1.789, 2.667], [4.581, 8.131, 4.078], [3.098, 5.064, 2.56], [0.446, 0.413, 7.504], [6.399, 1.844, 8.848], [10.545, 3.814, 2.087], [9.818, 7.082, 0.912], [4.297, 7.855, 0.754], [0.201, 3.898, 6.721]], "O": [[2.684, 6.869, 1.583], [10.192, 0.77, 5.59], [3.45, 0.831, 3.263], [7.241, 4.504, 4.191], [7.095, 3.126, 0.814], [4.304, 9.528, 6.0], [0.229, 5.469, 0.45], [2.333, 0.313, 0.164], [10.985, 8.361, 10.73], [2.568, 8.933, 10.837], [0.856, 2.067, 1.961], [9.493, 1.988, 2.442], [11.053, 7.173, 2.749], [1.225, 2.353, 7.637], [6.569, 2.993, 6.905], [1.135, 4.677, 2.991], [4.098, 9.469, 8.652], [8.618, 9.387, 5.282], [7.127, 1.472, 4.724], [10.154, 6.641, 5.449], [0.788, 0.243, 3.918], [8.282, 8.483, 1.331], [8.089, 9.049, 9.511], [9.59, 0.858, 8.162], [2.613, 7.023, 4.251], [8.726, 5.278, 1.625], [5.264, 9.739, 0.334], [7.535, 0.729, 10.22], [7.976, 7.024, 3.929], [6.539, 5.286, 8.814], [0.82, 9.798, 1.708], [5.147, 4.889, 1.572], [8.11, 3.146, 9.085], [2.471, 5.388, 9.937], [4.29, 1.644, 5.62], [2.18, 0.192, 6.217], [5.068, 3.459, 10.176], [3.311, 3.31, 1.304], [10.503, 0.091, 0.144], [5.571, 2.469, 2.766], [9.586, 10.368, 3.261], [0.0, 4.826, 8.639], [1.02, 10.436, 9.15], [7.077, 0.248, 7.227], [9.241, 3.725, 6.514], [9.93, 4.611, 4.083], [4.9, 6.978, 5.749], [10.137, 3.327, 10.995], [4.449, 1.173, 8.664], [4.081, 4.596, 4.392], [7.081, 10.973, 1.998], [4.836, 1.273, 0.588], [1.301, 5.34, 5.799], [3.467, 9.228, 2.657], [5.713, 7.498, 2.41], [3.436, 6.949, 7.723], [1.535, 2.89, 10.305], [7.84, 5.886, 6.603], [1.792, 2.687, 4.922], [3.759, 4.329, 7.333], [10.478, 9.672, 6.919], [5.88, 9.868, 3.999], [0.565, 8.968, 4.58], [5.167, 7.006, 10.201], [6.348, 8.247, 7.633], [8.779, 6.355, 10.246]], "Sn": [[1.657, 8.245, 2.805], [3.278, 5.733, 5.872], [10.8, 0.443, 2.128]], "W": [[2.276, 1.049, 4.607], [8.671, 5.725, 5.01], [5.206, 3.089, 0.87], [0.905, 4.578, 10.149], [4.591, 8.361, 7.362], [0.98, 9.749, 10.815], [10.324, 10.065, 5.037]]}}, "structure_relaxed_by_dft": {"cubic_cell_side_angstrom": 11.078, "positions_angstrom": {"Ga": [[7.607, 4.338, 7.63], [0.377, 5.883, 4.167], [2.163, 2.001, 0.744]], "In": [[4.911, 10.844, 2.2], [3.979, 10.85, 10.15], [9.416, 1.548, 10.075], [5.69, 0.068, 5.623], [8.455, 9.852, 7.621], [5.624, 3.22, 4.834], [4.424, 5.304, 9.108], [7.447, 9.989, 0.131], [6.864, 5.764, 2.465], [8.327, 4.419, 10.736], [8.424, 1.755, 6.347], [3.239, 2.283, 7.367], [7.749, 9.143, 3.262], [7.123, 7.2, 9.36], [7.521, 1.787, 2.669], [4.582, 8.109, 4.065], [3.107, 5.082, 2.564], [0.41, 0.452, 7.498], [6.353, 1.841, 8.847], [10.534, 3.791, 2.113], [9.803, 7.06, 0.922], [4.289, 7.842, 0.732], [0.154, 3.912, 6.68]], "O": [[2.672, 6.866, 1.558], [10.2, 0.828, 5.589], [3.398, 0.863, 3.177], [7.231, 4.505, 4.182], [7.091, 3.121, 0.835], [4.274, 9.492, 5.984], [0.232, 5.446, 0.451], [2.315, 0.304, 0.156], [10.958, 8.338, 10.708], [2.576, 8.908, 10.786], [0.876, 2.052, 1.999], [9.488, 1.957, 2.463], [11.03, 7.168, 2.753], [1.18, 2.39, 7.627], [6.51, 2.995, 6.892], [1.153, 4.669, 2.983], [4.156, 9.433, 8.645], [8.584, 9.482, 5.321], [7.106, 1.478, 4.724], [10.129, 6.636, 5.463], [0.782, 0.226, 3.937], [8.268, 8.459, 1.345], [8.088, 9.048, 9.451], [9.514, 0.814, 8.127], [2.63, 6.978, 4.229], [8.731, 5.253, 1.637], [5.266, 9.716, 0.339], [7.481, 0.745, 10.24], [7.964, 7.025, 3.937], [6.529, 5.275, 8.805], [0.838, 9.778, 1.692], [5.149, 4.894, 1.56], [8.093, 3.123, 9.056], [2.447, 5.339, 9.874], [4.228, 1.624, 5.562], [2.146, 0.237, 6.21], [5.079, 3.432, 10.145], [3.311, 3.324, 1.316], [10.474, 0.081, 0.15], [5.551, 2.451, 2.76], [9.599, 10.287, 3.278], [11.011, 4.794, 8.621], [1.002, 10.421, 9.109], [6.996, 0.255, 7.235], [9.168, 3.743, 6.479], [9.932, 4.586, 4.102], [4.905, 6.954, 5.741], [10.125, 3.297, 10.979], [4.404, 1.162, 8.632], [4.083, 4.575, 4.394], [7.093, 10.945, 2.003], [4.807, 1.271, 0.576], [1.3, 5.347, 5.809], [3.461, 9.227, 2.668], [5.691, 7.476, 2.394], [3.46, 6.917, 7.711], [1.535, 2.855, 10.287], [7.806, 5.913, 6.607], [1.767, 2.717, 4.887], [3.766, 4.293, 7.306], [10.471, 9.634, 6.862], [5.862, 9.851, 3.99], [0.642, 8.951, 4.577], [5.163, 7.001, 10.155], [6.398, 8.244, 7.551], [8.759, 6.342, 10.24]], "Sn": [[1.665, 8.233, 2.798], [3.278, 5.709, 5.871], [10.795, 0.427, 2.13]], "W": [[2.297, 1.09, 4.587], [8.648, 5.708, 5.024], [5.195, 3.089, 0.881], [0.87, 4.536, 10.119], [4.615, 8.328, 7.338], [0.98, 9.728, 10.776], [10.397, 10.091, 5.03]]}}, "run_times": ["r²SCAN response to a field in our DFT code, 4 runs (99 to 102 atoms): 30 to 36 s each on one H100."]}